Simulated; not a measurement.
{"formula": "Li2Au4AlSn", "space_group": "R-3m", "property": "orbital make-up of the electronic states", "method": {"name": "r²SCAN, with Löwdin's projections of the states", "program": "our DFT code", "known_error": "In our tests on 61 crystals, our DFT code and VASP agreed within 0.05 eV on a centre and 1 point on a share nine times in ten, but another choice of orbitals often changes a share by 10 to 60% of itself, and typically moves a centre by 0.1 eV, or by 0.3 for an early metal's d and 0.7 for a metal's p."}, "notes": ["Our DFT code projects the states on free atoms' orbitals, made orthogonal by Löwdin's method, and our own script averages over energy, so counts and shares are approximate.", "A shell's centre is the mean energy of the middle 80% of its filled states, over all its element's atoms, and its marks are the means around their 10% and 90% points. Its count includes its share of the bonds, so a formally empty shell has one too.", "Energies are from the Fermi level, and states are counted down to −12 eV, or −17 for Al 3p, Sn 5s and Sn 5p. A shell may have gaps between its marks, so its centre is a mean and needn't be a level. Weight in a distant band can pull a mark far out, and the centre too.", "Densities of states are of both spins, and are converged to about 5%, except beside narrow peaks and in dips. Those at the Fermi level are averaged over about 0.1 eV, so beside a steep edge they take in its tail.", "The rest of the states lies in shells that aren't named, such as most elements' outer s, or in no orbital, as between the atoms. Most metals' empty p shells aren't projected on, so their neighbours' counts and shares take in part of that weight.", "These states are calculated without spin–orbit coupling, which would split Au 5d and Sn 5p."], "structure": {"cell": {"a": 4.51, "c": 22.724}, "sites": [["Li", "6c", 0, 0, 0.2484], ["Au", "6c", 0, 0, 0.1138], ["Au", "6c", 0, 0, 0.3666], ["Al", "3a", 0, 0, 0], ["Sn", "3b", 0, 0, 0.5]], "relaxed_in": "r²SCAN", "starting_structure": "a calculated one from the Alexandria database"}, "values": {"filled_shells": {"Au 5d": {"electrons_per_atom": 9.7, "centre_eV": -5.05, "lower_mark_eV": -6.3, "upper_mark_eV": -3.6}, "Al 3p": {"electrons_per_atom": 2.7, "centre_eV": -4.08, "lower_mark_eV": -7.1, "upper_mark_eV": -0.7}, "Sn 5s": {"electrons_per_atom": 1.6, "centre_eV": -7.52, "lower_mark_eV": -9.9, "upper_mark_eV": -1.6}, "Sn 5p": {"electrons_per_atom": 3.1, "centre_eV": -3.63, "lower_mark_eV": -6.7, "upper_mark_eV": -0.6}}, "states_at_the_fermi_level_per_eV_per_atom": 0.26, "mean_states_per_eV_per_atom_in_ranges_from_the_fermi_level": {"−1.5 to 0 eV": 0.27, "−0.3 to 0 eV": 0.27, "0 to 0.3 eV": 0.25, "0 to 1.5 eV": 0.24}, "shares_at_the_fermi_level_percent": {"Sn 5p": 25, "Al 3p": 19, "Au 5d": 16, "Sn 5s": 4, "the rest": 36}, "states_at_the_fermi_level_per_eV_per_atom_of_its_element": {"Au 5d": 0.084, "Al 3p": 0.4, "Sn 5s": 0.079, "Sn 5p": 0.53}}, "ground_state": {"method": "r²SCAN", "program": "our DFT code", "energy_above_hull_meV_per_atom": 1, "magnetic_order": "none"}, "notes_on_the_results": {"notes": ["Within 1.5 eV of the Fermi level the density of states, per eV and atom and averaged over about 0.1 eV, is highest (0.33) at −1.40 eV. Within 1.5 eV of the Fermi level it is lowest (0.21) at +0.75 eV."]}, "run_times": {"this_property": ["Our DFT code, r²SCAN single point with density of states (8 atoms, 9×9×9 k-mesh, 17×17×17 k-mesh for the density of states): 40 s on 16 vCPUs (Intel Xeon)."]}}